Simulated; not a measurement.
{"formula": "Pt2Te", "space_group": "Cmcm", "property": "relaxed structure and formation energy", "method": {"name": "r²SCAN+rVV10", "program": "our DFT code", "known_error": "On layered crystals in our tests, it missed measured formation enthalpies by 0.08 eV per atom and volumes by 1.9% on average. Its competing phases and elements may have used any of our builds. Put on one zero, their energies agreed within 0.13 meV per atom in nine of ten, but about one magnetic run in fifty ended in another state."}, "notes": ["A learned potential took the relaxation's first steps, and DFT finished it. No distortion of lower symmetry was looked for, except any that an order of spins or orbitals brings, so the crystal may be unstable against one.", "The values with spin–orbit coupling rest on a further run, with no atom moved. All the others leave it out. In our tests on six compounds, our DFT code and VASP differed by 0.01 eV per atom on average in the coupling's effect on the formation energy.", "The hull is built from a list of measured and predicted phases of these elements, in the same method. Most of those were relaxed by a learned potential and then loosely by DFT, which in a few left the potential's cell as it was.", "In our tests the cohesive energies of 22 transition metals missed by 0.4 eV per atom on average, and a compound carries its elements' errors in proportion.", "The states at the Fermi level are averaged over about 0.1 eV.", "A label such as Pt1 counts that element's sites, in the structure's order.", "The formation energy is relative to fcc Pt and trigonal Te.", "Our list of phases has no other structure of this formula, so none was compared."], "structure": {"cell": {"a": 3.945, "b": 16.033, "c": 3.927}, "sites": [["Pt", "4c", 0, 0.0614, 0.25], ["Pt", "4c", 0, 0.431, 0.25], ["Te", "4c", 0, 0.8259, 0.25]], "relaxed_in": "r²SCAN+rVV10", "before_relaxation": {"source": "a calculated one from the Alexandria database", "space_group": "Cmcm", "cell": {"a": 3.992, "b": 16.325, "c": 3.99}, "sites": [["Pt", "4c", 0, 0.061, 0.25], ["Pt", "4c", 0, 0.4319, 0.25], ["Te", "4c", 0, 0.828, 0.25]]}}, "values": {"formation_energy_eV_per_atom": -0.16, "energy_above_hull_meV_per_atom": 85, "cohesive_energy_eV_per_atom": 5.08, "band_gap_eV": 0.0, "states_at_fermi_level_per_eV_per_atom": 0.64, "unenhanced_sommerfeld_coefficient_mJ_per_K2_per_mol_of_atoms": 1.51, "density_g_per_cm3": 13.85, "volume_Å3_per_atom": 20.7, "magnetic_order": "none", "formation_energy_with_spin_orbit_eV_per_atom": -0.125, "band_gap_with_spin_orbit_eV": 0.0, "states_at_fermi_level_with_spin_orbit_per_eV_per_atom": 0.72, "dimensions_of_bonding": 2, "is_polar": false, "nearest_neighbours_Å": {"Pt–Te": 2.59}, "neighbours": {"Pt1": "2 Te at 2.67 Å and 8 Pt (2 at 2.78, 4 at 2.79 and 2 at 2.88 Å)", "Pt2": "2 Te at 2.59 Å and 8 Pt (4 at 2.79, 2 at 2.88 and 2 at 2.96 Å)", "Te": "4 Pt (2 at 2.59 and 2 at 2.67 Å)"}, "lowest_mixture_of_other_formulas": [{"formula": "PtTe", "space_group": "R-3m", "share_of_atoms": 0.667, "formation_energy_eV_per_atom": -0.367, "structure_is_from": "the Materials Project"}, {"formula": "Pt", "share_of_atoms": 0.333}], "energy_above_that_mixture_meV_per_atom": 85}, "notes_on_the_results": {"notes": ["The strongest bonds, judged by their lengths, form layers, and the shortest contact between those is Te–Te at 3.70 Å.", "No lower state came from starting with parallel or opposed spins."]}, "run_times": {"relaxation_and_ground_state": ["The learned potential PET-MAD, first guess at the structure, which DFT may not use (6 atoms): 13 s on 4 vCPUs (AMD EPYC).", "Our DFT code, r²SCAN+rVV10 single point, 10 runs (6 atoms): from 8 s (64 k-points, spin-polarised) to 20 s (270 k-points, spin-polarised, light settings) on 4 vCPUs (AMD EPYC), summing to 2.1 min.", "Our DFT code, r²SCAN+rVV10 single point, 2 runs (12 atoms, spin-polarised, light settings): 9 s (160 k-points) and 10 s (168 k-points) on 16 vCPUs (AMD EPYC).", "Our DFT code, r²SCAN+rVV10 relaxation, 2 runs (6 atoms): 14 s (320 k-points, 10 steps) and 19 s (800 k-points, 8 steps) on 16 vCPUs (AMD EPYC).", "Our DFT code, r²SCAN+rVV10 single point with band energies (6 atoms, 384 k-points, bands at 286 k-points): 9 s on 16 vCPUs (AMD EPYC).", "Our DFT code, r²SCAN+rVV10 single point with density of states (6 atoms, 160 k-points, 1,280-point k-mesh for the density of states): 10 s on 16 vCPUs (AMD EPYC).", "Our DFT code, r²SCAN+rVV10+SOC single point with density of states (6 atoms, 160 k-points, 1,280-point k-mesh for the density of states): 18 s on 16 vCPUs (AMD EPYC).", "Together these used 33 vCPU-minutes."]}}